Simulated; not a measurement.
{"formula": "GeO2", "space_group": "P4_12_12", "property": "electronic permittivity and Born charges", "method": {"name": "HSE06 perturbation theory, with the ions held, on the structure from r²SCAN", "program": "dft", "known_error": "In our tests of HSE06 on 19 crystals without moments, the electronic permittivity was typically 2% from the measured one, and at worst 35% too low."}, "notes": ["The indices and the reflectance, at normal incidence, hold well below the gap and above the vibrations, and the polarisability is by Clausius and Mossotti's relation. A single permittivity is a mean over directions, and the single index and the reflectance follow from the mean electronic permittivity. The principal indices are listed lowest first, and the birefringence is their spread.", "Tensors have x along a and y in the plane of a and b, and a Born tensor is that of the atom at its site's listed position, with a row for each direction of the field.", "The structure's stability wasn't tested in HSE06.", "The remaining notes are on the crystal's structure and ground state.", "The gap in r²SCAN is typically 20 to 30% too narrow, by our tests."], "structure": {"cell": {"a": 4.98, "c": 7.11}, "sites": [["Ge", "4a", 0.1742, 0.1742, 0], ["O", "8b", 0.1671, 0.7742, 0.4573]], "relaxed_in": "r²SCAN", "starting_structure": "a calculated one from the Materials Project"}, "values": {"electronic_permittivity": 2.67, "refractive_index": 1.64, "principal_refractive_indices": [1.634, 1.636, 1.636], "birefringence": 0.002, "reflectance_below_the_gap": 0.058, "electronic_polarisability_Å3_per_formula_unit": 3.77, "electronic_permittivity_tensor": [[2.68, 0, 0], [0, 2.68, 0], [0, 0, 2.67]], "born_charges_e": [{"site": "Ge", "mean": 3.39, "tensor": [[3.42, 0.03, -0.36], [0.03, 3.42, 0.36], [0.55, -0.55, 3.31]]}, {"site": "O", "mean": -1.69, "tensor": [[-2.32, 0.31, 0.73], [0.21, -1.1, -0.09], [0.7, -0.3, -1.65]]}]}, "measured": ["Measured on GeO2 (P42/mnm): electronic permittivity 4.1 (in the basal plane).", "Measured on GeO2 (quartz, P3121): refractive index 1.735.", "Measured on GeO2 (phase not stated): refractive index 2.016 (at 589 nm, cation coordination 6, mean if anisotropic).", "Measured on GeO2 (hexagonal, P3121): size of the birefringence 0.04."], "ground_state": {"method": "r²SCAN", "program": "dft", "energy_above_hull_meV_per_atom": 72, "magnetic_order": "none"}, "notes_on_the_results": {"notes": ["The remaining notes are on the crystal's structure and ground state.", "The crystal lies 72 meV per atom above another structure of this formula, one from the Materials Project in space group P4_2/mnm."]}, "run_times": {"this_property": ["HSE06 single point (12 atoms, 18 k-points): 13 s on 16 vCPUs (AMD EPYC).", "HSE06 DFPT permittivity and Born charges with their ground state (12 atoms, 18 k-points, 32-point k-mesh for the field's response in a reduced basis, 144-point k-mesh for the sum of the electric susceptibility, 18-point k-mesh for the exact exchange in that response): 12 min on 16 vCPUs (AMD EPYC).", "Together these used 3.4 vCPU-hours."]}}